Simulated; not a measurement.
{"material": "Mo₃Os on InAlP₂(001)", "family": "metallic compounds on III–V and II–VI semiconductors", "design": {"semiconductor": "InAlP2", "face": "(001)", "contact": "Mo3Os"}, "name": "Mo₃Os on InAlP₂(001)", "semiconductor": "InAlP2", "semiconductor_face": "(001)", "contact": "Mo3Os", "contact_structure": "relaxed from COD 1538575", "contact_space_group": "Pm-3n", "spin": "none, so any magnetic order is left out", "terminating_element": null, "segregated_element": null, "method": "Periodic cells of alternating semiconductor and contact, each with two interfaces and its own orientation of the contact, which takes the strain. The learned potential PET-MAD chose each cell's endings and arrangement. Our DFT code then relaxed all but the semiconductor's middle in r²SCAN (with that build's own PAW datasets, at 540 eV). That build's own runs of the bulk crystals set its energies and levels against tables of the crystals' lattices, energies of formation and HSE06 band edges. Those tables and the comparison with measurements were made beforehand, with older builds of our DFT code. A barrier joins r²SCAN's Fermi level to the bulk's HSE06 band edges through the electrostatic potential in that middle, with spin–orbit coupling in the valence edge. It and the interface energy are means of the cell's two interfaces. The interface energy is against the bulk semiconductor and the strained contact, whose strain energy is the learned potential's, at the chemical potentials given, which are in the middle of any range that is left free, and against the pure element for any added atoms. That with no reservoir has each cell at the potentials that favour it least, of those that the two crystals allow with the difference between the two mixed elements held as given. A relaxation has settled once its forces are under 0.12 eV/Å and the next step promises under 0.03 eV, or once they are under 0.35 eV/Å and two steps have gained under 0.03 eV.", "check_against_measurements": {"summary": "This method failed its comparison with measurements on such contacts. Against 47 published barriers of cleanly laid contacts on III–V crystals, nearly all pure metals and two on an antimony-covered face, it was 0.30 eV off (root mean square), and 0.19 eV too low on average. The difference between two contacts on one crystal was 0.22 eV off, which is worse than the 0.17 eV of predicting none, though the difference between two semiconductors under one metal did beat that. These compounds, the ordered alloys and interface energies are unchecked. So these values are this method's, and aren't known to be a real contact's.", "properties": {}}, "notes": ["with one cell, the barrier is that of the arrangement found, and another search could give a different one", "every interface is clean and at 0 K; the search lets the outer 3 to 4 Å of each crystal mix, which for a reactive metal can take up most or all of the contact, as that may be only 11 Å thick", "the search is short and can miss the lowest arrangement, and the barriers have no image lowering or band bending", "the k-mesh is shifted to leave out the zone's centre, so states at a band's very edge aren't sampled; a negative barrier means that the Fermi level lies in the band, and its size is rough", "VASP supplied the band edges' small steps from the k-mesh to the true extrema, and the spin–orbit shift", "the two mixed elements' chemical potentials differ as the energies of formation of InP and AlP do, or as nearly as the contact allows", "InAlP₂ is an ordered crystal, which stands for the alloy with equal parts"], "caution": "Some of these results are doubtful; see the notes after them.", "electron_barrier_eV": 1.08, "hole_barrier_eV": 1.15, "hse06_band_gap_eV": 2.23, "interface_energy_J_per_m2": 0.83, "interface_energy_with_no_reservoir_J_per_m2": 1.05, "values_are": "means over the cells", "cells_without_a_result": 0, "barrier_standard_error_eV": 0.14, "barrier_standard_error_is": "from the 0.14 eV by which such a contact's cells usually scatter", "chemical_potentials_against_the_elements_eV": {"In": -0.36, "Al": -1.1, "P": -0.36, "Mo": 0.01, "Os": 0.01}, "cells": [{"contact_face": "(110)", "contact_strains_percent": [-1.1, -6.8], "area_angstrom2": 96.6, "formula": "Al23In24Mo72Os18P54", "electron_barrier_eV": 1.08, "hole_barrier_eV": 1.15, "interface_energy_J_per_m2": 0.83, "k_mesh": [4, 2, 1], "largest_force_eV_per_angstrom": 0.079, "relaxation_settled": true, "thickest_mixed_layer_angstrom": 0.0, "contact_atoms": 90, "contact_atoms_over_3.6_angstrom_from_the_semiconductors": 54, "structure_from_the_learned_potential": {"lattice_angstrom": [[8.024, -0.0, 0.0], [-0.0, 12.035, 0.0], [-1.513, 0.096, 37.556]], "species": ["Os", "Os", "Os", "Os", "Os", "Os", "Mo", "Mo", "Mo", "Mo", "Mo", "Mo", "Mo", "Mo", "Mo", "Mo", "Mo", "Mo", "Mo", "Mo", "Mo", "Mo", "Mo", "Mo", "P", "P", "P", "P", "P", "P", "In", "In", "In", "In", "In", "In", "P", "P", "P", "P", "P", "P", "Al", "Al", "Al", "Al", "Al", "Al", "P", "P", "P", "P", "P", "P", "In", "In", "In", "In", "In", "In", "P", "P", "P", "P", "P", "P", "Al", "Al", "Al", "Al", "Al", "Al", "P", "P", "P", "P", "P", "P", "In", "In", "In", "In", "In", "In", "P", "P", "P", "P", "P", "P", "Al", "Al", "Al", "Al", "Al", "Al", "P", "P", "P", "P", "P", "P", "In", "In", "In", "In", "In", "In", "P", "P", "P", "P", "P", "P", "Al", "Al", "Al", "Al", "Al", "P", "P", "P", "P", "P", "P", "Mo", "Mo", "Mo", "Mo", "Mo", "Mo", "Mo", "Mo", "Mo", "Mo", "Mo", "Mo", "Mo", "Mo", "Mo", "Mo", "Mo", "Mo", "Os", "Os", "Os", "Os", "Os", "Os", "Mo", "Mo", "Mo", "Mo", "Mo", "Mo", "Mo", "Mo", "Mo", "Mo", "Mo", "Mo", "Mo", "Mo", "Mo", "Mo", "Mo", "Mo", "Os", "Os", "Os", "Os", "Os", "Os", "Mo", "Mo", "Mo", "Mo", "Mo", "Mo", "Mo", "Mo", "Mo", "Mo", "Mo", "Mo", "Mo", "Mo", "Mo", "Mo", "Mo", "Mo"], "cartesian_positions_angstrom": [[1.735, 2.029, -15.352], [5.718, 1.99, -15.34], [3.041, 6.045, -15.327], [4.397, 10.03, -15.286], [7.082, 6.061, -15.282], [0.39, 10.03, -15.258], [3.687, 3.502, -14.422], [1.092, 4.544, -14.428], [3.758, 0.526, -14.402], [6.355, 11.531, -14.388], [1.021, 7.521, -14.359], [6.444, 8.563, -14.352], [7.754, 2.034, -13.56], [6.384, 4.012, -13.57], [1.08, 12.071, -13.542], [5.023, 6.003, -13.519], [3.725, 8.033, -13.468], [2.416, 10.065, -13.396], [5.196, 1.624, -12.533], [2.295, 2.443, -12.53], [7.863, 9.638, -12.526], [7.558, 6.379, -12.499], [2.45, 5.559, -12.512], [5.016, 10.509, -12.496], [0.419, 4.047, -12.082], [7.069, 12.045, -12.071], [4.329, 3.962, -12.031], [5.764, 8.088, -12.007], [3.137, 0.111, -11.967], [1.658, 7.916, -11.968], [1.989, 10.151, -10.198], [6.163, 5.896, -10.029], [5.895, 1.997, -9.872], [5.923, 10.183, -9.828], [1.983, 2.144, -9.814], [2.113, 5.842, -9.788], [0.012, 10.058, -8.404], [3.866, 10.0, -8.337], [4.19, 6.021, -8.322], [7.945, 2.03, -8.308], [8.108, 6.025, -8.268], [3.956, 2.007, -8.188], [0.044, 8.056, -7.028], [-0.052, 12.035, -7.023], [4.045, 8.018, -7.009], [8.05, 4.032, -6.969], [3.931, 12.006, -6.979], [4.068, 4.033, -6.961], [5.969, -0.018, -5.716], [6.057, 4.013, -5.673], [6.055, 8.041, -5.72], [1.936, -0.007, -5.694], [2.041, 4.019, -5.694], [2.037, 8.023, -5.711], [6.018, 10.03, -4.14], [6.018, 2.006, -4.14], [6.018, 6.018, -4.14], [2.006, 10.03, -4.14], [2.006, 2.006, -4.14], [2.006, 6.018, -4.14], [0.0, 10.03, -2.588], [0.0, 2.006, -2.588], [0.0, 6.018, -2.588], [4.012, 10.03, -2.588], [4.012, 2.006, -2.588], [4.012, 6.018, -2.588], [0.0, 0.0, -1.294], [-0.0, 4.012, -1.294], [-0.0, 8.024, -1.294], [4.012, 12.035, -1.294], [4.012, 4.012, -1.294], [4.012, 8.024, -1.294], [6.018, 0.0, 0.0], [6.018, 4.012, 0.0], [6.018, 8.024, 0.0], [2.006, 0.0, 0.0], [2.006, 4.012, 0.0], [2.006, 8.024, 0.0], [6.018, 10.03, 1.552], [6.018, 2.006, 1.552], [6.018, 6.018, 1.552], [2.006, 10.03, 1.552], [2.006, 2.006, 1.552], [2.006, 6.018, 1.552], [0.0, 10.03, 3.104], [0.0, 2.006, 3.104], [0.0, 6.018, 3.104], [4.012, 10.03, 3.104], [4.012, 2.006, 3.104], [4.012, 6.018, 3.104], [0.0, 0.0, 4.398], [-0.0, 4.012, 4.398], [-0.0, 8.024, 4.398], [4.012, 12.035, 4.398], [4.012, 4.012, 4.398], [4.012, 8.024, 4.398], [6.002, -0.041, 5.729], [6.04, 4.054, 5.71], [6.033, 8.051, 5.733], [1.976, -0.065, 5.698], [2.021, 3.943, 5.637], [1.998, 8.049, 5.697], [2.146, 5.949, 7.109], [2.0, 1.958, 7.186], [6.033, 2.016, 7.206], [6.432, 6.063, 7.288], [1.709, 10.021, 7.331], [5.805, 10.014, 7.372], [4.266, 5.93, 8.617], [3.993, 1.788, 8.771], [0.045, 2.288, 8.802], [3.68, 9.84, 8.905], [0.417, 6.276, 8.91], [7.745, 10.096, 9.011], [3.054, 7.618, 9.818], [4.195, 3.902, 9.763], [7.919, 0.199, 9.788], [0.584, 4.271, 10.112], [3.703, 11.868, 10.208], [1.602, 0.093, 11.529], [5.676, 0.102, 11.538], [2.719, 4.167, 11.55], [6.752, 4.155, 11.599], [0.251, 8.119, 11.712], [4.295, 8.133, 11.784], [7.538, 10.452, 12.025], [7.642, 1.684, 12.143], [4.772, 2.582, 12.145], [4.93, 5.734, 12.216], [2.103, 6.591, 12.192], [2.338, 9.681, 12.242], [3.587, 0.118, 13.097], [0.834, 4.114, 13.137], [2.211, 2.117, 13.108], [4.952, 10.168, 13.158], [7.548, 6.131, 13.186], [6.268, 8.146, 13.251], [0.84, 11.619, 13.904], [3.565, 4.637, 13.969], [6.266, 0.627, 13.941], [6.169, 3.595, 13.976], [3.508, 7.603, 14.061], [0.937, 8.664, 14.067], [0.192, 2.088, 14.9], [2.893, 10.158, 14.925], [4.225, 2.117, 14.905], [6.939, 10.187, 14.948], [5.529, 6.091, 14.97], [1.544, 6.12, 14.962], [7.558, 4.612, 15.843], [2.217, 0.602, 15.8], [4.898, 8.643, 15.869], [7.553, 7.631, 15.875], [2.196, 3.607, 15.824], [4.886, 11.646, 15.834], [4.874, 4.11, 16.753], [7.575, 0.12, 16.749], [2.222, 8.144, 16.786], [6.224, 2.112, 16.728], [0.898, 10.151, 16.764], [3.55, 6.129, 16.779], [0.868, 5.626, 17.668], [3.539, 1.605, 17.64], [6.234, 9.644, 17.675], [6.228, 6.632, 17.689], [0.881, 2.616, 17.648], [3.564, 10.643, 17.676], [6.886, 4.114, 18.578], [1.543, 0.11, 18.589], [4.228, 8.142, 18.613], [2.882, 4.12, 18.582], [5.564, 0.114, 18.58], [0.211, 8.142, 18.613], [4.885, 2.607, 19.495], [7.569, 10.641, 19.526], [2.214, 6.633, 19.527], [4.883, 5.625, 19.524], [7.56, 1.613, 19.508], [2.22, 9.637, 19.535], [2.217, 2.117, 20.404], [4.905, 10.148, 20.449], [7.548, 6.125, 20.424], [3.549, 0.101, 20.408], [6.228, 8.139, 20.443], [0.875, 4.126, 20.396], [6.204, 3.623, 21.322], [0.876, 11.621, 21.36], [3.554, 7.628, 21.366], [3.559, 4.628, 21.338], [6.239, 0.605, 21.335], [0.874, 8.652, 21.383]]}, "structure_relaxed_in_r2scan": {"lattice_angstrom": [[8.024, 0.0, 0.0], [0.0, 12.035, 0.0], [-1.601, 0.105, 37.641]], "species": ["Os", "Os", "Os", "Os", "Os", "Os", "Mo", "Mo", "Mo", "Mo", "Mo", "Mo", "Mo", "Mo", "Mo", "Mo", "Mo", "Mo", "Mo", "Mo", "Mo", "Mo", "Mo", "Mo", "P", "P", "P", "P", "P", "P", "In", "In", "In", "In", "In", "In", "P", "P", "P", "P", "P", "P", "Al", "Al", "Al", "Al", "Al", "Al", "P", "P", "P", "P", "P", "P", "In", "In", "In", "In", "In", "In", "P", "P", "P", "P", "P", "P", "Al", "Al", "Al", "Al", "Al", "Al", "P", "P", "P", "P", "P", "P", "In", "In", "In", "In", "In", "In", "P", "P", "P", "P", "P", "P", "Al", "Al", "Al", "Al", "Al", "Al", "P", "P", "P", "P", "P", "P", "In", "In", "In", "In", "In", "In", "P", "P", "P", "P", "P", "P", "Al", "Al", "Al", "Al", "Al", "P", "P", "P", "P", "P", "P", "Mo", "Mo", "Mo", "Mo", "Mo", "Mo", "Mo", "Mo", "Mo", "Mo", "Mo", "Mo", "Mo", "Mo", "Mo", "Mo", "Mo", "Mo", "Os", "Os", "Os", "Os", "Os", "Os", "Mo", "Mo", "Mo", "Mo", "Mo", "Mo", "Mo", "Mo", "Mo", "Mo", "Mo", "Mo", "Mo", "Mo", "Mo", "Mo", "Mo", "Mo", "Os", "Os", "Os", "Os", "Os", "Os", "Mo", "Mo", "Mo", "Mo", "Mo", "Mo", "Mo", "Mo", "Mo", "Mo", "Mo", "Mo", "Mo", "Mo", "Mo", "Mo", "Mo", "Mo"], "cartesian_positions_angstrom": [[1.822, 2.059, -15.448], [5.828, 1.984, -15.447], [3.162, 6.036, -15.394], [4.482, 10.048, -15.36], [7.159, 6.085, -15.345], [0.497, 10.009, -15.331], [3.791, 3.494, -14.414], [1.185, 4.554, -14.429], [3.857, 0.551, -14.399], [6.462, 11.553, -14.421], [1.123, 7.517, -14.35], [6.541, 8.577, -14.347], [7.841, 2.032, -13.611], [6.461, 4.019, -13.716], [1.194, 12.067, -13.71], [5.115, 6.015, -13.498], [3.808, 8.04, -13.598], [2.531, 10.088, -13.444], [5.324, 1.64, -12.545], [2.335, 2.422, -12.548], [8.018, 9.702, -12.532], [7.628, 6.381, -12.534], [2.54, 5.588, -12.508], [5.126, 10.502, -12.515], [0.476, 4.055, -12.134], [7.196, 12.051, -12.127], [4.42, 3.948, -12.056], [5.83, 8.116, -12.003], [3.218, 0.102, -11.994], [1.777, 7.946, -11.987], [1.785, 10.3, -10.101], [6.199, 5.918, -10.025], [5.895, 1.921, -9.842], [5.814, 10.18, -9.822], [2.032, 2.109, -9.82], [2.122, 5.842, -9.789], [-0.132, 10.023, -8.331], [3.755, 10.001, -8.344], [4.202, 6.03, -8.332], [7.973, 2.002, -8.323], [8.113, 6.022, -8.262], [3.971, 1.999, -8.168], [-0.009, 8.035, -6.989], [-0.092, 12.024, -7.006], [3.999, 8.023, -7.018], [8.055, 4.008, -6.986], [3.904, 11.985, -6.974], [4.068, 4.043, -6.968], [5.938, -0.013, -5.698], [6.062, 4.012, -5.678], [6.002, 8.033, -5.699], [1.91, -0.006, -5.688], [2.041, 4.018, -5.695], [2.004, 8.021, -5.696], [6.018, 10.03, -4.14], [6.018, 2.006, -4.14], [6.018, 6.018, -4.14], [2.006, 10.03, -4.14], [2.006, 2.006, -4.14], [2.006, 6.018, -4.14], [0.0, 10.03, -2.588], [0.0, 2.006, -2.588], [0.0, 6.018, -2.588], [4.012, 10.03, -2.588], [4.012, 2.006, -2.588], [4.012, 6.018, -2.588], [0.0, 0.0, -1.294], [0.0, 4.012, -1.294], [0.0, 8.024, -1.294], [4.012, 12.035, -1.294], [4.012, 4.012, -1.294], [4.012, 8.024, -1.294], [6.018, 0.0, 0.0], [6.018, 4.012, 0.0], [6.018, 8.024, 0.0], [2.006, 0.0, 0.0], [2.006, 4.012, 0.0], [2.006, 8.024, 0.0], [6.018, 10.03, 1.552], [6.018, 2.006, 1.552], [6.018, 6.018, 1.552], [2.006, 10.03, 1.552], [2.006, 2.006, 1.552], [2.006, 6.018, 1.552], [0.0, 10.03, 3.104], [0.0, 2.006, 3.104], [0.0, 6.018, 3.104], [4.012, 10.03, 3.104], [4.012, 2.006, 3.104], [4.012, 6.018, 3.104], [0.0, 0.0, 4.398], [0.0, 4.012, 4.398], [0.0, 8.024, 4.398], [4.012, 12.035, 4.398], [4.012, 4.012, 4.398], [4.012, 8.024, 4.398], [6.007, -0.048, 5.731], [6.036, 4.059, 5.706], [6.034, 8.053, 5.74], [1.975, -0.069, 5.696], [2.018, 3.953, 5.633], [1.993, 8.056, 5.709], [2.118, 5.95, 7.127], [2.002, 1.96, 7.176], [6.033, 2.017, 7.194], [6.424, 6.061, 7.298], [1.702, 10.032, 7.353], [5.819, 10.013, 7.394], [4.249, 5.894, 8.601], [3.994, 1.772, 8.752], [0.047, 2.312, 8.771], [3.689, 9.848, 8.901], [0.392, 6.276, 8.92], [7.747, 10.144, 9.046], [3.19, 7.619, 9.848], [4.192, 3.874, 9.77], [7.856, 0.256, 9.81], [0.561, 4.272, 10.122], [3.716, 11.862, 10.221], [1.581, 0.117, 11.524], [5.724, 0.118, 11.498], [2.744, 4.162, 11.57], [6.711, 4.173, 11.56], [0.258, 8.13, 11.723], [4.34, 8.181, 11.8], [7.521, 10.412, 11.978], [7.641, 1.724, 12.148], [4.788, 2.608, 12.166], [4.95, 5.788, 12.198], [2.104, 6.603, 12.159], [2.35, 9.682, 12.197], [3.6, 0.137, 13.026], [0.819, 4.134, 13.091], [2.204, 2.121, 13.17], [4.969, 10.2, 13.203], [7.569, 6.141, 13.206], [6.283, 8.155, 13.28], [0.866, 11.613, 13.86], [3.558, 4.656, 13.942], [6.253, 0.646, 13.923], [6.206, 3.598, 13.966], [3.52, 7.61, 14.041], [0.934, 8.712, 14.035], [0.21, 2.11, 14.937], [2.91, 10.181, 14.958], [4.213, 2.118, 14.928], [6.943, 10.194, 14.984], [5.535, 6.099, 14.981], [1.546, 6.115, 14.992], [7.55, 4.625, 15.872], [2.218, 0.581, 15.828], [4.887, 8.647, 15.91], [7.576, 7.658, 15.922], [2.212, 3.66, 15.856], [4.906, 11.682, 15.874], [4.866, 4.119, 16.7], [7.578, 0.123, 16.684], [2.218, 8.146, 16.737], [6.236, 2.13, 16.746], [0.904, 10.15, 16.813], [3.584, 6.171, 16.819], [0.869, 5.64, 17.693], [3.546, 1.617, 17.652], [6.248, 9.664, 17.689], [6.225, 6.637, 17.695], [0.895, 2.626, 17.66], [3.572, 10.646, 17.691], [6.897, 4.133, 18.59], [1.54, 0.137, 18.589], [4.229, 8.175, 18.662], [2.891, 4.134, 18.586], [5.573, 0.122, 18.593], [0.217, 8.134, 18.652], [4.885, 2.647, 19.492], [7.55, 10.673, 19.538], [2.228, 6.673, 19.532], [4.917, 5.621, 19.542], [7.576, 1.608, 19.502], [2.227, 9.636, 19.542], [2.226, 2.134, 20.502], [4.915, 10.171, 20.565], [7.559, 6.128, 20.543], [3.547, 0.111, 20.385], [6.231, 8.145, 20.429], [0.888, 4.142, 20.395], [6.235, 3.644, 21.309], [0.927, 11.644, 21.334], [3.59, 7.643, 21.39], [3.527, 4.644, 21.315], [6.225, 0.615, 21.305], [0.847, 8.662, 21.38]]}}], "notes_on_the_results": {"notes": ["in cell 1 the two interfaces together are rich in the semiconductor's anions, as the search could choose among a face's endings and add atoms; a real contact with fewer to draw on could have another barrier", "the search could add or remove atoms at the chemical potentials given, as if from a reservoir, and the interface energy includes what that gained; had the two crystals been their only source, with pure elements left over or the alloy's proportions shifted, the same cells would give 1.05 J/m², or less if those elements reacted in turn", "along (001) this ordered alloy is a stack of pure planes, and the search tried only three of each face's four endings, so which parent compound's layer meets the contact, and a surplus of up to a plane, may come from that limit or from only a slight preference"]}, "run_times": ["structure search with the learned potential PET-MAD (191 atoms): 908 s on 16 vCPUs (AMD EPYC).", "r²SCAN relaxation of a contact's cell in our DFT code (191 atoms): 392 s on 32 vCPUs (Intel Xeon).", "r²SCAN single point of a contact's cell in our DFT code (191 atoms): 133 s on 32 vCPUs (Intel Xeon).", "r²SCAN single point of the bulk semiconductor in our DFT code (4 atoms): 6 s on 16 vCPUs (Intel Xeon).", "r²SCAN single points of the bulk references in our DFT code, 6 runs (1 to 8 atoms): 3 to 12 s each on 8 vCPUs (AMD EPYC, Intel Xeon).", "r²SCAN single points of the bulk references in our DFT code (2 atoms): 6 s on 16 vCPUs (Intel Xeon)."]}